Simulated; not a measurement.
{"formula": "CuC10N2H6Br6", "space_group": "P-1", "property": "electric field gradients and quadrupole couplings", "method": {"name": "r²SCAN+rVV10", "program": "dft", "known_error": "In our tests on 74 crystals, none a known magnet or with a U, 83 quadrupole couplings lay typically 10% from the measured ones, but small ones can be far off, and in four salts with nearly degenerate d orbitals Fe's Mössbauer splittings were mostly 1.6 to 3 times too large."}, "notes": ["The gradients are for atoms at rest. Vzz is the tensor's principal value of largest size. A coupling is the size of eQVzz/h, for the isotope's tabulated quadrupole moment Q (Stone, IAEA, INDC(NDS)-0833, 2021). A site's number counts its element's sites in the structure's order.", "The gradients are those of the magnetic state, whose order, uneven filling of the orbitals or slight distortion can give a site a gradient or an asymmetry that the structure's symmetry forbids. Where it makes a site's atoms differ, the largest is given. An NQR line leaves out the hyperfine field of that order, which would split it.", "Our tests had no ²H, and no ¹⁴N in a molecule. Where water or a CH₃, NH₃ or NH₄ group turns, a measured coupling is an average, and can be far smaller.", "The remaining notes are on the crystal's structure and ground state.", "r²SCAN binds monovalent Cu in halides too weakly against divalent Cu and the metal, by 0.3 to 0.5 eV for each Cu atom in our tests against measurement. So it makes the real CuCl, CuBr and CuI unstable, and halides with less Cu too stable.", "Without a U, the gap in r²SCAN+rVV10 of a compound with moments on an open d shell can be several times too narrow.", "r²SCAN+rVV10 can choose the wrong magnetic order, or give one to a crystal that really has none."], "caution": "The crystal's structure or ground state is in some doubt; see the notes after the results.", "structure": {"cell": {"a": 6.276, "b": 7.977, "c": 8.437, "alpha": 105.92, "beta": 94.64, "gamma": 103.35}, "sites": [["Cu", "1a", 0, 0, 0], ["C", "2i", 0.0617, 0.8048, 0.408], ["C", "2i", 0.0946, 0.89, 0.2861], ["C", "2i", 0.1469, 0.306, 0.5994], ["C", "2i", 0.2691, 0.2314, 0.8421], ["C", "2i", 0.3132, 0.3235, 0.7265], ["N", "2i", 0.0655, 0.1275, 0.8353], ["H", "2i", 0.1781, 0.3753, 0.5064], ["H", "2i", 0.1945, 0.8238, 0.5065], ["H", "2i", 0.3954, 0.2391, 0.9412], ["Br", "2i", 0.1307, 0.7502, 0.8339], ["Br", "2i", 0.3733, 0.0405, 0.2816], ["Br", "2i", 0.3977, 0.5298, 0.2536]], "relaxed_in": "r²SCAN+rVV10", "starting_structure": "a measured one from the Crystallography Open Database"}, "values": {"sites": {"Cu": {"Vzz_1e21_V_per_m2": -3.98, "asymmetry": 0.38, "Vzz_axis": "at 88° to its shortest bond (to N)", "isotope": "63Cu", "quadrupole_coupling_size_MHz": 21.2, "highest_NQR_line_MHz": 10.8}, "C1": {"Vzz_1e21_V_per_m2": 2.65, "asymmetry": 0.36}, "C2": {"Vzz_1e21_V_per_m2": -2.24, "asymmetry": 0.54}, "C3": {"Vzz_1e21_V_per_m2": 3.57, "asymmetry": 0.18}, "C4": {"Vzz_1e21_V_per_m2": -2.69, "asymmetry": 0.78}, "C5": {"Vzz_1e21_V_per_m2": -3.0, "asymmetry": 0.38}, "N": {"Vzz_1e21_V_per_m2": -5.12, "asymmetry": 0.23, "isotope": "14N", "quadrupole_coupling_size_MHz": 2.53, "highest_NQR_line_MHz": 2.04}, "H1": {"Vzz_1e21_V_per_m2": 2.81, "asymmetry": 0.04, "isotope": "2H", "quadrupole_coupling_size_MHz": 0.194, "highest_NQR_line_MHz": 0.148}, "H2": {"Vzz_1e21_V_per_m2": 2.85, "asymmetry": 0.06, "isotope": "2H", "quadrupole_coupling_size_MHz": 0.197, "highest_NQR_line_MHz": 0.151}, "H3": {"Vzz_1e21_V_per_m2": 2.74, "asymmetry": 0.1, "isotope": "2H", "quadrupole_coupling_size_MHz": 0.189, "highest_NQR_line_MHz": 0.147}, "Br1": {"Vzz_1e21_V_per_m2": 28.5, "asymmetry": 0.26, "isotope": "79Br", "quadrupole_coupling_size_MHz": 213, "highest_NQR_line_MHz": 108}, "Br2": {"Vzz_1e21_V_per_m2": 76.2, "asymmetry": 0.06, "isotope": "79Br", "quadrupole_coupling_size_MHz": 569, "highest_NQR_line_MHz": 285}, "Br3": {"Vzz_1e21_V_per_m2": 78.5, "asymmetry": 0.1, "isotope": "79Br", "quadrupole_coupling_size_MHz": 586, "highest_NQR_line_MHz": 294}}}, "ground_state": {"method": "r²SCAN+rVV10", "program": "dft", "energy_above_hull_meV_per_atom": 269, "magnetic_order": "ferromagnetic", "kind_of_order_is_decided_in_this_method": false}, "notes_on_the_results": {"notes": ["By Löwdin's projections, Cu's d orbitals hold 9.43 electrons, and dxy + dx²−y² − (dxz + dyz)/2 − dz² is −0.47, with z along the axis of Vzz. These counts move charge from anions to cations, so they compare only between sites with like neighbours, and to about 0.03 electron. A positive imbalance makes Vzz more positive, but uneven p orbitals, which aren't counted, often outweigh it.", "The remaining notes are on the crystal's structure and ground state.", "The magnetic order is undecided, since the lowest states are too close to rank with confidence."]}, "run_times": {"this_property": ["r²SCAN+rVV10 single point with electric field gradients (25 atoms, 120 k-points, spin-polarised): 43 s on 16 vCPUs (AMD EPYC).", "r²SCAN+rVV10 single point (25 atoms, 120 k-points, spin-polarised): 38 s on 16 vCPUs (AMD EPYC).", "Together these used 22 vCPU-minutes."]}}